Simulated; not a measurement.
{"material": "amorphous SiO₂/largely crystalline HfO₂ with an oxide layer of 75% Zr and 25% Dy", "family": "dipole layers between amorphous silica and largely crystalline hafnia", "design": {"dopant": "Dy", "codopant": "Zr", "share": 75}, "added_cations_1e14_per_cm2": {"Dy": 1.81, "Zr": 5.44}, "method": "Learned potentials made this structure. NEP89 quenched the two films, and PET-MAD relaxed them, and then, with every mass set to 25 u, melted the middle of the stack at 5000 K, held it at 3200 K for 4.5 ps, cooled it to 1400 K in 9 ps and then to 100 K, and relaxed it. r²SCAN in our DFT code at 500 eV (PAW, Γ point, dipole correction) then relaxed it for up to 12 steps, towards 0.12 eV/Å. Atoms tagged 0 stayed where the potentials put them, and those tagged 2 moved as one body. The undoped stacks' and crystalline oxides' values were calculated beforehand in our DFT code, with the same PAW files. A threshold shift is the vacuum step of a blank, which is the same stack with a layer of HfO₂, less this stack's. The learned potential is poor for open 4f shells, so it melted Y in place of Dy, and only the DFT relaxation tells the two apart. There Dy is trivalent, with its 4f electrons held in the core, so their levels are left out of the gap.", "check_against_measurements": "This method missed its check: for six elements, differences between mean shifts were 0.32 V off, where 0.25 was allowed and predicting no change gives 0.44. That supports a large change's direction, and not its size. The other quantities are unchecked. Measured with Dy alone, in other stacks: about −0.25 V from a 1 nm cap, of which an unknown share reached the interface (Van Elshocht et al., Journal of Vacuum Science and Technology B 27, 209, 2009). No measured shift was compared for Zr.", "limits": "There is no silicon channel, gate metal or fixed charge, and the layer was put at the interface by hand. The potentials have no explicit long-range electrostatics. PET-MAD's energies favour large dipoles more than r²SCAN's do, so it probably exaggerates differences between layers. The slab's free faces can set its gap. The melt's height is fixed by an assumed volume for each oxide, which the added thickness mostly repeats.", "note": "This is one small glass. Its step scatters from glass to glass by 0.6 to 1.2 V, depending on the layer, so only the mean of many is a prediction. A state's shares are as our DFT code divides it among the atoms, and another division would give other shares.", "caution": "Some of these results are doubtful; see the notes after them.", "zero_of_the_shifts": "The blank only adds HfO₂ to HfO₂, which should shift nothing, yet its vacuum step lies 0.26 ± 0.05 V from that of the stack with no layer, for an unknown cause. So the zero of these shifts is unsure by about that much, and those from the blank were mostly more negative than the measured ones. This layer's mean shift is negative from the blank and positive from the stack with no layer, so the calculation doesn't show which way it moves a threshold.", "threshold_shift_of_all_cells_V": {"mean": -0.199, "standard_error": 0.063, "cells": 128, "mean_from_the_stack_with_no_layer": 0.065}, "r2SCAN": {"vacuum_step_hafnia_less_silica_eV": -0.581, "slab_gap_eV": 3.68, "highest_filled_state_shares": {"Si": 0.0, "O": 0.95, "Hf": 0.05, "Zr": 0.0, "Dy": 0.0}, "lowest_empty_state_shares": {"Si": 0.0, "O": 0.35, "Hf": 0.08, "Zr": 0.55, "Dy": 0.02}, "threshold_shift_V": -1.046, "largest_force_left_eV_per_angstrom": 0.106, "dopants": {"Dy": {"effective_coordination_number": 5.14, "oxygen_bond_angstrom": 2.265, "share_of_its_oxygens_on_Si": 0.18, "share_of_its_oxygens_on_Hf": 0.64}, "Zr": {"effective_coordination_number": 5.71, "oxygen_bond_angstrom": 2.109, "share_of_its_oxygens_on_Si": 0.2, "share_of_its_oxygens_on_Hf": 0.64}}, "Si_O_Si_bridges": 44, "oxygens_on_one_Si": 8, "O_O_bonds": 0}, "structure_from_the_learned_potentials": {"cell_angstrom": [10.5, 10.5, 29.0], "elements": "Si Si O O Si O O Si O Si Si Si O O O O Si Si O O O O Si O O O O O Si O Si O O O O O Si O Si O Si O O O O O O O O O Si O Si Si Si Si O Si O O O O O Si Si O O O O O O Si O O O O O O Hf O O O O O Hf O O Hf O Hf O O Hf O O O Hf Hf O Hf Hf O O Hf O O O O Hf Hf O Hf Hf Hf O O O O Hf O O O O O O O Hf O Hf Hf O O Hf O O O O Hf Hf Hf O Hf O O O O O Zr Zr Zr O Zr O O O Dy Zr Zr O O O O O Dy O O O", "tags": "10011110111001011101001010100101101010011100011111101000111000010011101011221221211222222111112112122221121222212121111222111111212221212121112211111111111111111111111", "positions_angstrom": [[5.12, 1.336, 14.829], [10.06, 7.42, 6.198], [2.42, 7.739, 7.336], [3.957, 8.151, 9.603], [2.131, 1.159, 14.844], [0.625, 3.563, 9.255], [6.311, 5.646, 9.929], [6.4, 3.985, 6.744], [5.861, 10.409, 10.788], [2.373, 1.658, 11.829], [8.529, 2.463, 11.285], [7.18, 6.887, 5.891], [9.618, 8.591, 7.25], [3.946, 1.296, 11.813], [2.889, 2.609, 8.26], [0.817, 9.237, 9.757], [0.659, 3.615, 10.863], [7.653, 4.912, 9.409], [6.654, 5.325, 5.802], [0.229, 5.091, 11.319], [2.307, 5.9, 5.54], [6.117, 7.909, 5.161], [5.174, 5.087, 10.939], [0.992, 3.598, 6.734], [4.15, 4.336, 9.916], [8.722, 7.001, 5.332], [9.976, 7.644, 11.423], [6.251, 1.048, 8.308], [8.091, 9.01, 7.614], [5.722, 4.272, 12.182], [3.432, 8.661, 8.186], [1.867, 0.852, 10.518], [1.722, 1.302, 13.259], [0.709, 1.144, 8.182], [8.028, 3.726, 10.418], [4.889, 4.062, 7.314], [9.457, 6.07, 11.184], [2.571, 5.163, 8.015], [4.986, 8.916, 5.786], [2.11, 7.326, 11.127], [1.524, 0.092, 9.145], [1.262, 9.189, 12.535], [0.806, 8.001, 5.294], [0.138, 6.085, 6.958], [6.625, 2.439, 6.163], [5.33, 0.193, 13.603], [8.028, 1.189, 10.434], [8.465, 5.937, 12.452], [10.144, 2.454, 11.34], [8.847, 5.993, 9.674], [3.662, 7.734, 11.096], [2.778, 10.134, 8.179], [0.9, 8.432, 11.182], [1.266, 2.675, 8.069], [3.678, 4.028, 8.38], [6.469, 0.862, 6.683], [4.543, 6.491, 11.66], [4.871, 0.009, 12.053], [8.065, 2.634, 12.795], [7.447, 4.266, 7.943], [7.717, 10.283, 6.627], [4.834, 8.659, 7.392], [3.55, 8.438, 5.099], [6.939, 0.318, 9.638], [1.484, 5.181, 6.789], [7.299, 7.582, 7.377], [2.089, 3.229, 11.518], [7.744, 9.502, 9.114], [2.552, 10.124, 15.234], [5.354, 0.035, 5.758], [4.156, 8.972, 12.093], [2.321, 7.546, 5.721], [3.505, 7.89, 15.005], [5.34, 9.791, 18.362], [3.597, 4.316, 23.85], [6.042, 7.81, 23.897], [7.76, 0.737, 19.965], [6.362, 6.058, 22.085], [7.479, 0.81, 22.365], [9.986, 9.346, 14.452], [3.641, 6.055, 21.889], [8.359, 0.639, 16.347], [2.217, 7.624, 20.249], [8.896, 9.558, 21.888], [7.48, 4.309, 22.371], [8.85, 7.81, 23.846], [3.596, 0.811, 23.84], [2.231, 7.807, 22.367], [6.037, 0.806, 23.89], [1.157, 4.142, 18.412], [5.118, 7.516, 20.226], [6.119, 4.427, 16.768], [9.175, 9.573, 19.794], [7.709, 4.197, 20.215], [8.844, 0.812, 23.842], [6.929, 6.095, 18.592], [1.451, 8.062, 18.432], [10.144, 6.058, 23.474], [10.497, 9.811, 18.104], [2.231, 4.309, 22.371], [4.896, 9.556, 23.469], [6.361, 2.56, 22.083], [1.116, 9.559, 22.087], [6.78, 0.694, 17.85], [2.516, 9.825, 17.922], [6.041, 4.305, 23.901], [0.62, 4.189, 16.371], [8.89, 2.563, 21.889], [4.893, 6.057, 23.477], [2.227, 0.81, 22.37], [3.64, 2.566, 21.891], [8.855, 6.063, 19.631], [7.482, 7.808, 22.371], [3.735, 2.662, 19.782], [1.112, 6.058, 22.08], [10.344, 0.795, 20.099], [7.909, 2.577, 18.053], [7.783, 7.91, 20.243], [9.115, 2.484, 19.776], [8.848, 4.316, 23.847], [3.644, 9.556, 21.885], [1.11, 2.559, 22.08], [2.522, 1.033, 20.211], [1.334, 6.072, 17.906], [5.439, 2.092, 18.801], [2.378, 4.333, 20.14], [1.356, 0.885, 18.605], [8.684, 7.481, 15.657], [10.143, 9.558, 23.476], [6.395, 3.95, 18.617], [0.792, 7.806, 23.897], [0.787, 0.81, 23.898], [4.893, 2.559, 23.476], [4.749, 4.514, 19.571], [0.791, 4.306, 23.897], [10.464, 2.403, 18.191], [3.6, 7.809, 23.839], [3.704, 6.325, 19.785], [10.142, 2.559, 23.474], [7.028, 4.062, 13.745], [2.531, 2.59, 18.163], [6.283, 8.064, 18.787], [6.367, 9.557, 22.077], [8.89, 6.06, 21.888], [6.399, 5.924, 14.456], [7.219, 8.55, 13.351], [0.866, 1.482, 15.78], [9.38, 9.399, 16.369], [4.059, 9.087, 16.772], [7.194, 6.024, 16.391], [3.552, 7.478, 17.984], [8.901, 7.724, 13.597], [3.59, 1.913, 14.935], [6.106, 2.582, 14.667], [0.419, 6.742, 14.194], [5.364, 7.64, 13.853], [1.546, 8.47, 14.429], [10.492, 6.041, 16.102], [5.933, 7.761, 16.641], [8.525, 4.524, 15.222], [7.924, 9.336, 18.096], [5.422, 0.436, 16.172], [0.747, 8.062, 16.404], [9.494, 2.64, 16.141], [10.138, 4.397, 19.725], [10.145, 7.702, 19.472], [9.078, 5.806, 17.572]]}, "structure_after_r2SCAN": {"cell_angstrom": [10.5, 10.5, 29.0], "elements": "Si Si O O Si O O Si O Si Si Si O O O O Si Si O O O O Si O O O O O Si O Si O O O O O Si O Si O Si O O O O O O O O O Si O Si Si Si Si O Si O O O O O Si Si O O O O O O Si O O O O O O Hf O O O O O Hf O O Hf O Hf O O Hf O O O Hf Hf O Hf Hf O O Hf O O O O Hf Hf O Hf Hf Hf O O O O Hf O O O O O O O Hf O Hf Hf O O Hf O O O O Hf Hf Hf O Hf O O O O O Zr Zr Zr O Zr O O O Dy Zr Zr O O O O O Dy O O O", "tags": "10011110111001011101001010100101101010011100011111101000111000010011101011221221211222222111112112122221121222212121111222111111212221212121112211111111111111111111111", "positions_angstrom": [[4.801, 1.183, 14.722], [10.06, 7.42, 6.198], [2.42, 7.739, 7.336], [3.93, 8.063, 9.571], [1.83, 1.058, 14.758], [0.6, 3.541, 9.256], [6.263, 5.615, 9.943], [6.4, 3.985, 6.744], [5.673, 10.347, 10.694], [2.232, 1.594, 11.818], [8.406, 2.445, 11.357], [7.18, 6.887, 5.891], [9.618, 8.591, 7.25], [3.8, 1.217, 11.848], [2.889, 2.609, 8.26], [0.757, 9.201, 9.634], [0.571, 3.578, 10.864], [7.592, 4.859, 9.424], [6.654, 5.325, 5.802], [0.158, 5.059, 11.321], [2.307, 5.9, 5.54], [6.117, 7.909, 5.161], [5.106, 5.051, 10.93], [0.992, 3.598, 6.734], [4.102, 4.292, 9.911], [8.722, 7.001, 5.332], [9.865, 7.628, 11.242], [6.251, 1.048, 8.308], [8.091, 9.01, 7.614], [5.589, 4.127, 12.119], [3.432, 8.661, 8.186], [1.771, 0.8, 10.496], [1.45, 1.228, 13.178], [0.709, 1.144, 8.182], [7.894, 3.643, 10.414], [4.889, 4.062, 7.314], [9.403, 6.036, 11.094], [2.571, 5.163, 8.015], [4.986, 8.916, 5.786], [1.985, 7.26, 11.0], [1.491, 0.065, 9.107], [1.113, 9.144, 12.407], [0.806, 8.001, 5.294], [0.138, 6.085, 6.958], [6.625, 2.439, 6.163], [5.098, 0.002, 13.564], [7.864, 1.122, 10.594], [8.319, 5.961, 12.271], [10.022, 2.441, 11.328], [8.834, 5.884, 9.582], [3.546, 7.632, 11.041], [2.778, 10.134, 8.179], [0.801, 8.391, 11.049], [1.266, 2.675, 8.069], [3.678, 4.028, 8.38], [6.469, 0.862, 6.683], [4.406, 6.399, 11.632], [4.706, -0.109, 11.984], [7.981, 2.69, 12.88], [7.447, 4.266, 7.943], [7.717, 10.283, 6.627], [4.834, 8.659, 7.392], [3.55, 8.438, 5.099], [6.858, 0.283, 9.66], [1.484, 5.181, 6.789], [7.299, 7.582, 7.377], [1.99, 3.172, 11.529], [7.722, 9.507, 9.114], [2.258, 10.027, 15.113], [5.354, 0.035, 5.758], [3.972, 8.886, 12.025], [2.321, 7.546, 5.721], [3.109, 7.777, 14.85], [4.898, 9.667, 18.214], [3.079, 4.188, 23.586], [5.524, 7.682, 23.634], [7.269, 0.62, 19.711], [5.844, 5.93, 21.822], [6.961, 0.682, 22.102], [9.678, 9.32, 14.242], [3.123, 5.927, 21.626], [7.978, 0.511, 16.144], [1.752, 7.499, 20.0], [8.378, 9.43, 21.625], [6.962, 4.182, 22.108], [8.332, 7.683, 23.583], [3.078, 0.683, 23.577], [1.713, 7.68, 22.104], [5.519, 0.678, 23.627], [0.706, 4.035, 18.184], [4.673, 7.319, 19.995], [5.88, 4.314, 16.377], [8.717, 9.442, 19.559], [7.184, 4.071, 19.924], [8.326, 0.684, 23.578], [6.485, 5.97, 18.296], [0.977, 7.928, 18.218], [9.626, 5.93, 23.211], [10.053, 9.661, 17.887], [1.713, 4.182, 22.108], [4.378, 9.428, 23.206], [5.843, 2.432, 21.82], [0.598, 9.431, 21.824], [6.375, 0.563, 17.685], [2.049, 9.698, 17.742], [5.523, 4.177, 23.638], [0.212, 4.055, 16.142], [8.372, 2.436, 21.626], [4.375, 5.929, 23.214], [1.709, 0.682, 22.106], [3.122, 2.438, 21.627], [8.39, 5.962, 19.402], [6.964, 7.68, 22.108], [3.269, 2.541, 19.521], [0.594, 5.93, 21.817], [9.844, 0.69, 19.831], [7.455, 2.458, 17.786], [7.296, 7.784, 19.992], [8.626, 2.38, 19.522], [8.33, 4.188, 23.584], [3.126, 9.428, 21.621], [0.592, 2.431, 21.816], [2.029, 0.932, 19.942], [0.954, 5.945, 17.674], [4.988, 1.986, 18.545], [1.902, 4.197, 19.909], [0.878, 0.781, 18.337], [8.276, 7.441, 15.313], [9.625, 9.43, 23.213], [5.927, 3.841, 18.27], [0.274, 7.678, 23.634], [0.269, 0.682, 23.635], [4.375, 2.431, 23.213], [4.223, 4.407, 19.117], [0.273, 4.178, 23.634], [9.989, 2.312, 17.948], [3.082, 7.681, 23.576], [3.222, 6.185, 19.533], [9.624, 2.431, 23.211], [6.692, 3.969, 13.787], [2.073, 2.482, 17.909], [5.805, 7.931, 18.569], [5.849, 9.429, 21.814], [8.372, 5.932, 21.625], [6.112, 5.896, 14.231], [6.897, 8.53, 12.98], [0.552, 1.337, 15.701], [8.978, 9.281, 16.134], [3.606, 9.028, 16.623], [6.879, 6.021, 16.184], [3.166, 7.376, 17.763], [8.586, 7.774, 13.281], [3.295, 1.815, 14.827], [5.849, 2.364, 14.56], [0.106, 6.671, 13.956], [5.13, 7.721, 13.932], [1.227, 8.347, 14.282], [10.08, 5.887, 15.796], [5.555, 7.72, 16.31], [8.286, 4.55, 15.086], [7.479, 9.19, 17.865], [5.024, 0.279, 16.057], [0.314, 7.927, 16.192], [9.112, 2.492, 15.884], [9.644, 4.297, 19.464], [9.697, 7.592, 19.311], [8.719, 5.91, 17.351]]}, "notes_on_the_results": {"known_limit": "Where our DFT code holds a lanthanide's 4f shell in the core, it uses pslibrary's PAW files with an added f projector. That projector was set by agreement with VASP, so a repeat in VASP isn't wholly independent. "}, "run_times": ["melt and quench of 2 cells with the learned potential PET-MAD, 64 runs (167 atoms): 2,020 to 5,222 s each on 4 vCPUs (AMD EPYC, Intel Xeon).", "r²SCAN relaxation in our DFT code, 128 runs (167 atoms): 122 to 805 s each on 16 vCPUs (AMD EPYC, Intel Xeon).", "HSE06 single point in our DFT code, 4 runs (167 atoms): 458 to 646 s each on 16 vCPUs (AMD EPYC)."]}